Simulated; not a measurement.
{"formula": "MgZr(SO4)3", "space_group": "R3c", "property": "piezoelectric response", "method": {"name": "r²SCAN, from the Berry phases and stresses of strained cells, the Born charges and the vibrations at Γ, at 0 K", "program": "dft", "known_error": "In our tests of r²SCAN on three crystals like wurtzite, d₃₃ was 2 to 20% from the measured one, and a soft crystal's coefficients, or those whose electrons' and atoms' parts largely cancel, can be much further off."}, "notes": ["The remaining notes are on the crystal's structure and ground state.", "The gap in r²SCAN is typically 20 to 30% too narrow, by our tests."], "values": {"largest_longitudinal_e_C_per_m2": null, "largest_longitudinal_d_pC_per_N": null, "largest_shear_d_pC_per_N": null, "size_of_hydrostatic_d_pC_per_N": null, "largest_longitudinal_g_mV_m_per_N": null, "largest_thickness_coupling_k2_percent": null, "largest_shear_thickness_coupling_k2_percent": null, "largest_clamped_film_e31f_C_per_m2": null, "largest_harvesting_figure_GPa": null, "e_C_per_m2": null, "d_pC_per_N": null}, "structure": {"cell": {"a": 8.748, "c": 22.494}, "sites": [["Mg", "6a", 0, 0, -0.001], ["Zr", "6a", 0, 0, 0.2116], ["S", "18b", 0.0112, 0.2922, 0.1026], ["O", "18b", 0.0264, 0.2077, 0.7625], ["O", "18b", 0.0325, 0.2071, 0.0507], ["O", "18b", 0.1548, 0.4639, 0.8232], ["O", "18b", 0.1613, 0.4651, 0.1124]], "relaxed_in": "r²SCAN", "starting_structure": "a calculated one from the Materials Project"}, "ground_state": {"method": "r²SCAN", "program": "dft", "energy_above_hull_meV_per_atom": 0, "magnetic_order": "none"}, "notes_on_the_results": {"notes": ["No reliable coefficients were found. The lowest vibration at Γ has a frequency of 26i cm⁻¹, which is within its error of zero, so the calculation can't tell whether the crystal would distort. That vibration's kinetic energy is 99% O."]}, "run_times": {"this_property": ["r²SCAN DFPT Γ-point phonons, permittivity and Born charges with their ground state (34 atoms, 25 k-points, further k-points of its own for the field's response): 1.9 min on 16 vCPUs (AMD EPYC)."]}}